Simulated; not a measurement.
{"material": "AgTaO₃/PbZr₀.₂₅Ti₀.₇₅O₃ on SrTiO₃(001)", "family": "junctions of perovskite oxides", "design": {"substrate": "SrTiO3", "face": "001", "first": "AgTaO3", "second": "PbZr0.25Ti0.75O3"}, "junction": "AgTaO₃/PbZr₀.₂₅Ti₀.₇₅O₃ on SrTiO₃(001)", "structure": "perovskite", "substrate": "SrTiO₃", "face": "(001)", "method": {"program": "dft", "version": "0.2.0 for most permittivities and relaxations of superlattices", "settings": "PAW at 520 eV. Each layer is relaxed in r²SCAN as a strained bulk crystal. Its band edges are those of a dielectric-dependent hybrid, which is PBE0 with its share of exact exchange set once to the inverse of the layer's electronic permittivity in r²SCAN. r²SCAN adds the shifts from a finer k-mesh and from spin–orbit coupling. The potentials at the atoms of an r²SCAN superlattice line up the two layers, whose middles are held while the interfaces relax, and the barriers are the mean of its two interfaces'."}, "check_against_measurements": {"summary": "The barrier for holes was compared with five measured junctions (Schafranek et al., 2011; Treske et al., 2015; Baniecki et al., 2017; Kim et al., 2019; Hoffmann et al., 2026), which are too few for a verdict. Two of the five are photoemission values that their authors think 0.3 and 0.4 eV too small, and two more junctions were left out since laboratories disagree. Its mean error was 0.58 eV in a value, more than the measured values' mean size of 0.34 eV, and 0.43 eV in a change between two junctions, which beats predicting no change (0.73 eV) only through one of the five. Two barriers calculated as 1.1 eV were measured as 0.16 and 0.30 eV, and one calculated as −0.54 eV as 0.15 eV. HSE06, which hadn't been chosen beforehand, did better on the same five, with 0.37 eV in a value and 0.16 eV in a change. The barrier for electrons did worse than predicting no change, with a mean error of 1.2 eV on six junctions, whose values were derived from valence offsets and gaps, or from tunnelling fits that their authors call underestimates (Kim et al., 2017 and 2019; Cho et al., 2021). Alloys and the gaps are unchecked.", "properties": {"barrier for holes": {"bar": "missed, with too few cases, an error in a change of 0.43 eV, against a bar of 0.35 and 0.73 for predicting no change, and an error in a value of 0.58 eV, against a bar of 0.17", "least_change_taken_as_resolved": "0.75 eV"}}, "failed": {"barrier for electrons": "an error in a change of 0.83 eV, against a bar of 0.13 and 0.27 for predicting no change"}}, "warnings": "An alloy is one small ordered cell, the interfaces are undoped, and the atoms don't vibrate. Whether a layer could be grown, or would relax its strain, separate or take another structure, is untested. Each bulk layer keeps a centre of inversion, so a ferroelectric is calculated unpolarised. The superlattice's free planes can polarise. In five junctions with a titanate, barring their moves in the plane changed the r²SCAN line-up by up to 0.05 eV. Relaxed in the DFT code's r²SCAN, eleven alloys' lattice constants lay from 0.1% below to 0.8% above the interpolated ones, so an alloy's strains can be out by that much. Two B cations in equal amounts are in rock-salt order, whose gap may be far from a random alloy's. The layers share an AO plane at one interface and a BO₂ plane at the other, and the barriers are the mean of the two. Those planes leave no charge even where the cations' valences differ, so any electron gas is left out.", "definitions": "The barrier for electrons is the second layer's conduction edge less the first's, and that for holes is the first's valence edge less the second's. Of the four methods, the last is the result, and the only one that the check against measurements speaks of. The substrate only sets the lattice in the plane. Strain is positive under tension, against a lattice that in an alloy is interpolated linearly between calculated ones.", "barriers_from_the_first_layer_into_the_second_eV": {"r²SCAN": {"electrons": -0.235, "holes": -0.3}, "HSE06": {"electrons": -0.117, "holes": -0.715}, "dielectric-dependent hybrid": {"electrons": -0.261, "holes": -0.692}, "that hybrid with spin–orbit coupling": {"electrons": -0.271, "holes": -0.577}}, "calculated_alignment": "straddling (type I)", "layers": [{"material": "AgTaO₃", "is_an_ordered_model_of_an_alloy": false, "strains_along_the_cell_vectors_in_the_plane_percent": [-0.54, -0.54], "principal_strains_in_the_plane_percent": [-0.54, -0.54], "strain_along_the_growth_percent": 0.44, "mean_bonds_A": {"Ta–O": 1.987}, "mean_B_O_B_angles_degrees": {"in the plane": 159.7, "across the plane": 163.9}, "electronic_permittivity_r2scan": 5.94, "share_of_exact_exchange": 0.168, "orbitals_of_the_edges_r2scan": {"valence": {"O 2p": 0.431, "Ag 4d": 0.563}, "conduction": {"Ta 5d": 1.0}}, "gap_eV": {"r²SCAN": 2.304, "HSE06": 3.408, "dielectric-dependent hybrid": 3.41, "that hybrid with spin–orbit coupling": 3.285}, "structure_before_relaxing_A": {"symbols": ["O", "O", "O", "O", "O", "O", "O", "O", "O", "O", "O", "O", "Ta", "Ta", "Ta", "Ta", "Ag", "Ag", "Ag", "Ag"], "cell": [[5.524, 0.0, 0.0], [0.0, 5.524, 0.0], [0.0, 0.0, 7.879565]], "positions": [[1.2429, 1.5191, -0.197003], [4.0049, 1.2429, 0.197003], [1.5191, 4.2811, -0.197003], [4.2811, 4.0049, 0.197003], [0.276181, 0.0, 1.969891], [2.485819, 2.762, 1.969891], [1.5191, 1.2429, 4.136785], [4.2811, 1.5191, 3.74278], [1.2429, 4.0049, 4.136785], [4.0049, 4.2811, 3.74278], [-0.276181, 0.0, 5.909673], [3.038181, 2.762, 5.909673], [0.0, 0.0, 0.0], [2.762, 2.762, 0.0], [0.0, 0.0, 3.939782], [2.762, 2.762, 3.939782], [2.762, 0.0, 1.969891], [0.0, 2.762, 1.969891], [2.762, 0.0, 5.909673], [0.0, 2.762, 5.909673]]}, "structure_after_relaxing_A": {"symbols": ["O", "O", "O", "O", "O", "O", "O", "O", "O", "O", "O", "O", "Ta", "Ta", "Ta", "Ta", "Ag", "Ag", "Ag", "Ag"], "cell": [[5.524, 0.0, 0.0], [0.0, 5.524, 0.0], [0.0, 0.136939, 7.888269]], "positions": [[1.178247, 1.719462, 7.688302], [3.940247, 1.179477, 0.199967], [1.583753, 4.481462, 7.688302], [4.345753, 3.941477, 0.199967], [0.27963, 0.034235, 1.972067], [2.48237, 2.796235, 1.972067], [1.583753, 1.247947, 4.144102], [4.345753, 1.650993, 3.744168], [1.178247, 4.009947, 4.144102], [3.940247, 4.412993, 3.744168], [5.24437, 0.102704, 5.916202], [3.04163, 2.864704, 5.916202], [0.0, 0.0, 0.0], [2.762, 2.762, 0.0], [0.0, 0.06847, 3.944135], [2.762, 2.83047, 3.944135], [2.748372, 0.034235, 1.972067], [0.013628, 2.796235, 1.972067], [2.775628, 0.102704, 5.916202], [-0.013628, 2.864704, 5.916202]]}}, {"material": "PbZr₀.₂₅Ti₀.₇₅O₃", "is_an_ordered_model_of_an_alloy": true, "strains_along_the_cell_vectors_in_the_plane_percent": [-1.97, -1.97], "principal_strains_in_the_plane_percent": [-1.97, -1.97], "strain_along_the_growth_percent": 2.17, "mean_bonds_A": {"Zr–O": 2.076, "Ti–O": 1.969}, "mean_B_O_B_angles_degrees": {"in the plane": 164.9, "across the plane": 177.3}, "electronic_permittivity_r2scan": 7.16, "share_of_exact_exchange": 0.14, "orbitals_of_the_edges_r2scan": {"valence": {"O 2p": 0.74, "Pb 6s": 0.256}, "conduction": {"Ti 3d": 0.999}}, "gap_eV": {"r²SCAN": 1.769, "HSE06": 2.576, "dielectric-dependent hybrid": 2.457, "that hybrid with spin–orbit coupling": 2.437}, "structure_before_relaxing_A": {"symbols": ["O", "O", "O", "O", "O", "O", "O", "O", "O", "O", "O", "O", "Zr", "Ti", "Ti", "Ti", "Pb", "Pb", "Pb", "Pb"], "cell": [[5.524, 0.0, 0.0], [0.0, 5.524, 0.0], [0.0, 0.0, 8.064696]], "positions": [[1.2429, 1.5191, -0.20162], [4.0049, 1.2429, 0.20162], [1.5191, 4.2811, -0.20162], [4.2811, 4.0049, 0.20162], [0.276197, 0.0, 2.016174], [2.485803, 2.762, 2.016174], [1.2429, 1.5191, 4.233968], [4.0049, 1.2429, 3.830728], [1.5191, 4.2811, 4.233968], [4.2811, 4.0049, 3.830728], [-0.276197, 0.0, 6.048522], [3.038197, 2.762, 6.048522], [0.0, 0.0, 0.0], [2.762, 2.762, 0.0], [0.0, 0.0, 4.032348], [2.762, 2.762, 4.032348], [2.762, 0.0, 2.016174], [0.0, 2.762, 2.016174], [2.762, 0.0, 6.048522], [0.0, 2.762, 6.048522]]}, "structure_after_relaxing_A": {"symbols": ["O", "O", "O", "O", "O", "O", "O", "O", "O", "O", "O", "O", "Zr", "Ti", "Ti", "Ti", "Pb", "Pb", "Pb", "Pb"], "cell": [[5.524, 0.0, 0.0], [-0.0, 5.524, 0.0], [-0.000894, -0.012095, 8.141715]], "positions": [[1.14001, 1.706443, 8.126948], [3.805673, 1.141192, 0.03395], [1.717433, 4.370713, 8.107765], [4.383096, 3.805463, 0.014766], [0.040062, -0.023537, 2.102777], [2.718364, 2.781749, 2.052138], [1.457806, 1.299784, 4.082623], [4.217499, 1.451947, 4.034879], [1.305607, 4.059958, 4.106835], [4.0653, 4.212122, 4.059091], [5.483045, 0.011443, 6.038938], [2.804742, 2.730156, 6.089576], [0.0, 0.0, -0.0], [2.762, 2.762, -0.0], [-0.000447, -0.006047, 4.070857], [2.761553, 2.755953, 4.070857], [2.757627, -0.015048, 2.102555], [0.016777, 2.75997, 2.101288], [2.765479, 0.002953, 6.039159], [-0.017671, 2.751935, 6.040427]]}}], "superlattice": {"thicknesses_A": {"AgTaO₃": 21.7, "PbZr₀.₂₅Ti₀.₇₅O₃": 26.5}, "atoms_held": [1, 3, 6, 8, 11, 14, 17, 20, 23, 26, 29, 31, 34, 36, 39, 42, 45, 48, 51, 53, 56, 59, 63, 66, 70, 73, 76, 79, 82, 85, 89, 92, 95, 98, 102, 105, 108, 111, 115, 118], "structure_before_relaxing_A": {"symbols": ["O", "O", "O", "O", "O", "O", "O", "O", "O", "O", "O", "O", "O", "O", "O", "O", "O", "O", "O", "O", "O", "O", "O", "O", "O", "O", "O", "O", "O", "O", "O", "O", "O", "Ta", "Ta", "Ta", "Ta", "Ta", "Ta", "Ta", "Ta", "Ta", "Ta", "Ta", "Ag", "Ag", "Ag", "Ag", "Ag", "Ag", "Ag", "Ag", "Ag", "Ag", "Ag", "O", "O", "O", "O", "O", "O", "O", "O", "O", "O", "O", "O", "O", "O", "O", "O", "O", "O", "O", "O", "O", "O", "O", "O", "O", "O", "O", "O", "O", "O", "O", "O", "O", "O", "O", "O", "O", "O", "O", "Zr", "Zr", "Zr", "Ti", "Ti", "Ti", "Ti", "Ti", "Ti", "Ti", "Ti", "Ti", "Ti", "Pb", "Pb", "Pb", "Pb", "Pb", "Pb", "Pb", "Pb", "Pb", "Pb", "Pb", "Pb", "Pb"], "cell": [[5.524, 0.0, 0.0], [0.0, 5.524, 0.0], [-0.002906, 0.337274, 48.153313]], "positions": [[1.175342, 1.919796, 47.953346], [1.178247, 1.719462, 7.688302], [1.178247, 1.856401, 15.576571], [3.940247, 1.316416, 8.088236], [3.940247, 1.453355, 15.976505], [1.580847, 4.681796, 47.953346], [1.583753, 4.481462, 7.688302], [1.583753, 4.618401, 15.576571], [4.345753, 4.078416, 8.088236], [4.345753, 4.215355, 15.976505], [0.27963, 0.034235, 1.972067], [0.27963, 0.171174, 9.860336], [0.27963, 0.308113, 17.748605], [2.48237, 2.796235, 1.972067], [2.48237, 2.933174, 9.860336], [2.48237, 3.070113, 17.748605], [1.583753, 1.247947, 4.144102], [1.583753, 1.384886, 12.032371], [1.583753, 1.521825, 19.92064], [4.345753, 1.650993, 3.744168], [4.345753, 1.787932, 11.632437], [4.345753, 1.924871, 19.520706], [1.178247, 4.009947, 4.144102], [1.178247, 4.146886, 12.032371], [1.178247, 4.283825, 19.92064], [3.940247, 4.412993, 3.744168], [3.940247, 4.549932, 11.632437], [3.940247, 4.686871, 19.520706], [5.24437, 0.102704, 5.916202], [5.24437, 0.239643, 13.804471], [3.04163, 2.864704, 5.916202], [3.04163, 3.001643, 13.804471], [3.04163, 3.138582, 21.69274], [0.0, -0.0, -0.0], [0.0, 0.136939, 7.888269], [0.0, 0.273878, 15.776538], [2.762, 2.898939, 7.888269], [2.762, 3.035878, 15.776538], [0.0, 0.06847, 3.944135], [0.0, 0.205409, 11.832404], [0.0, 0.342348, 19.720673], [2.762, 2.83047, 3.944135], [2.762, 2.967409, 11.832404], [2.762, 3.104348, 19.720673], [2.748372, 0.034235, 1.972067], [2.748372, 0.171174, 9.860336], [2.748372, 0.308113, 17.748605], [0.013628, 2.796235, 1.972067], [0.013628, 2.933174, 9.860336], [0.013628, 3.070113, 17.748605], [2.775628, 0.102704, 5.916202], [2.775628, 0.239643, 13.804471], [5.510372, 2.864704, 5.916202], [5.510372, 3.001643, 13.804471], [5.510372, 3.138582, 21.69274], [1.14068, 2.092096, 23.713402], [1.139786, 2.080001, 31.855117], [1.138892, 2.067906, 39.996832], [3.805449, 1.51475, 23.762119], [3.804555, 1.502655, 31.903834], [3.803661, 1.49056, 40.045549], [3.805673, 1.141192, 0.03395], [1.718103, 4.756366, 23.694219], [1.717209, 4.744271, 31.835934], [1.716315, 4.732176, 39.977649], [4.382872, 4.179021, 23.742935], [4.381978, 4.166926, 31.88465], [4.381084, 4.154831, 40.026365], [4.383096, 3.805463, 0.014766], [0.039838, 0.350021, 25.830946], [0.038944, 0.337926, 33.972661], [0.03805, 0.325831, 42.114376], [2.71814, 3.155307, 25.780307], [2.717246, 3.143212, 33.922022], [2.716352, 3.131117, 42.063737], [1.457582, 1.673342, 27.810792], [1.456688, 1.661247, 35.952507], [1.455794, 1.649152, 44.094222], [4.217275, 1.825505, 27.763048], [4.216381, 1.81341, 35.904763], [4.215487, 1.801315, 44.046478], [1.305383, 4.433516, 27.835004], [1.304489, 4.421421, 35.976719], [1.303595, 4.409326, 44.118434], [4.065076, 4.58568, 27.78726], [4.064182, 4.573585, 35.928975], [4.063288, 4.56149, 44.07069], [5.483715, 0.397096, 21.625392], [5.482821, 0.385001, 29.767107], [5.481927, 0.372906, 37.908822], [5.481033, 0.360811, 46.050537], [2.804518, 3.103714, 29.817745], [2.803624, 3.091619, 37.95946], [2.80273, 3.079524, 46.101175], [-0.000224, 0.373558, 23.728169], [-0.001118, 0.361463, 31.869884], [-0.002012, 0.349368, 40.011599], [2.761776, 3.135558, 23.728169], [2.760882, 3.123463, 31.869884], [2.759988, 3.111368, 40.011599], [2.762, 2.762, 0.0], [-0.000671, 0.367511, 27.799026], [-0.001565, 0.355416, 35.940741], [-0.002459, 0.343321, 44.082456], [2.761329, 3.129511, 27.799026], [2.760435, 3.117416, 35.940741], [2.759541, 3.105321, 44.082456], [2.757403, 0.35851, 25.830724], [2.756509, 0.346415, 33.972439], [2.755615, 0.33432, 42.114154], [0.016553, 3.133528, 25.829457], [0.015659, 3.121433, 33.971172], [0.014765, 3.109338, 42.112887], [2.766149, 0.388606, 21.625613], [2.765255, 0.376511, 29.767328], [2.764361, 0.364416, 37.909043], [2.763467, 0.352321, 46.050758], [5.506105, 3.125493, 29.768596], [5.505211, 3.113398, 37.910311], [5.504317, 3.101303, 46.052026]]}, "structure_after_relaxing_A": {"symbols": ["O", "O", "O", "O", "O", "O", "O", "O", "O", "O", "O", "O", "O", "O", "O", "O", "O", "O", "O", "O", "O", "O", "O", "O", "O", "O", "O", "O", "O", "O", "O", "O", "O", "Ta", "Ta", "Ta", "Ta", "Ta", "Ta", "Ta", "Ta", "Ta", "Ta", "Ta", "Ag", "Ag", "Ag", "Ag", "Ag", "Ag", "Ag", "Ag", "Ag", "Ag", "Ag", "O", "O", "O", "O", "O", "O", "O", "O", "O", "O", "O", "O", "O", "O", "O", "O", "O", "O", "O", "O", "O", "O", "O", "O", "O", "O", "O", "O", "O", "O", "O", "O", "O", "O", "O", "O", "O", "O", "O", "Zr", "Zr", "Zr", "Ti", "Ti", "Ti", "Ti", "Ti", "Ti", "Ti", "Ti", "Ti", "Ti", "Pb", "Pb", "Pb", "Pb", "Pb", "Pb", "Pb", "Pb", "Pb", "Pb", "Pb", "Pb", "Pb"], "cell": [[5.524, 0.0, 0.0], [0.0, 5.524, 0.0], [-0.002906, 0.337274, 48.153313]], "positions": [[1.270884, 1.813721, 47.953104], [1.178247, 1.719462, 7.688302], [1.178211, 1.862701, 15.592713], [3.940247, 1.316416, 8.088236], [3.942806, 1.449239, 15.977167], [1.507034, 4.563399, 47.956978], [1.583753, 4.481462, 7.688302], [1.594039, 4.626855, 15.557775], [4.345753, 4.078416, 8.088236], [4.366603, 4.206895, 15.950692], [0.242949, -0.003013, 1.968096], [0.27963, 0.171174, 9.860336], [0.267013, 0.271037, 17.725158], [2.523636, 2.780283, 1.947194], [2.48237, 2.933174, 9.860336], [2.508273, 3.127601, 17.741748], [1.591436, 1.233284, 4.105802], [1.583753, 1.384886, 12.032371], [1.597649, 1.521786, 19.810982], [4.367955, 1.664436, 3.732864], [4.345753, 1.787932, 11.632437], [4.342625, 1.935444, 19.53939], [1.163735, 3.994052, 4.115477], [1.178247, 4.146886, 12.032371], [1.163033, 4.287378, 19.932519], [3.917569, 4.43441, 3.739262], [3.940247, 4.549932, 11.632437], [3.91187, 4.73216, 19.579883], [5.243909, 0.098664, 5.912534], [5.24437, 0.239643, 13.804471], [3.030973, 2.8561, 5.904683], [3.04163, 3.001643, 13.804471], [2.956252, 3.087313, 21.698246], [-0.005886, 0.062144, 0.039993], [0.0, 0.136939, 7.888269], [0.01297, 0.272617, 15.748011], [2.762, 2.898939, 7.888269], [2.775883, 3.039215, 15.798332], [0.006709, 0.073746, 3.963464], [0.0, 0.205409, 11.832404], [0.009911, 0.356823, 19.662646], [2.774756, 2.842737, 3.913041], [2.762, 2.967409, 11.832404], [2.759693, 3.126081, 19.765918], [2.766238, 0.071955, 1.900079], [2.748372, 0.171174, 9.860336], [2.760631, 0.305812, 17.722006], [0.006002, 2.806008, 1.889823], [0.013628, 2.933174, 9.860336], [0.022715, 3.072844, 17.752811], [2.765295, 0.10681, 5.906584], [2.775628, 0.239643, 13.804471], [5.508036, 2.861111, 5.906031], [5.510372, 3.001643, 13.804471], [5.525985, 3.135036, 21.834435], [1.2043, 2.050615, 23.672728], [1.139786, 2.080001, 31.855117], [1.154743, 2.043822, 39.993223], [3.827525, 1.498639, 23.878949], [3.804555, 1.502655, 31.903834], [3.802527, 1.476033, 40.040258], [3.976121, 1.198106, 0.056786], [1.732435, 4.737951, 23.760437], [1.717209, 4.744271, 31.835934], [1.704797, 4.71157, 39.975747], [4.378736, 4.19241, 23.829875], [4.381978, 4.166926, 31.88465], [4.390994, 4.140776, 40.041761], [4.298713, 3.938975, 0.045546], [0.139947, 0.356945, 25.854374], [0.038944, 0.337926, 33.972661], [0.049081, 0.268633, 42.138623], [2.76354, 3.125139, 25.801727], [2.717246, 3.143212, 33.922022], [2.727534, 3.035788, 42.06684], [1.497711, 1.682244, 27.85318], [1.456688, 1.661247, 35.952507], [1.399779, 1.649539, 44.160999], [4.251562, 1.792235, 27.784446], [4.216381, 1.81341, 35.904763], [4.133949, 1.661479, 44.050131], [1.411188, 4.459733, 27.85558], [1.304489, 4.421421, 35.976719], [1.356213, 4.41902, 44.169376], [4.175686, 4.519977, 27.782998], [4.064182, 4.573585, 35.928975], [4.161862, 4.422304, 44.058721], [5.355988, 0.414044, 21.649121], [5.563068, 0.35511, 29.774523], [5.481927, 0.372906, 37.908822], [5.398948, 0.266428, 46.1306], [2.858915, 3.115532, 29.830592], [2.803624, 3.091619, 37.95946], [2.895398, 3.020104, 46.087501], [0.005734, 0.363137, 23.726447], [-0.001118, 0.361463, 31.869884], [-0.006941, 0.366876, 40.019469], [2.766598, 3.117581, 23.846466], [2.760882, 3.123463, 31.869884], [2.747701, 3.135726, 40.027738], [2.732437, 2.857372, 0.052064], [-0.068633, 0.366689, 27.800084], [-0.001565, 0.355416, 35.940741], [-0.015293, 0.434439, 44.108986], [2.684312, 3.111609, 27.850266], [2.760435, 3.117416, 35.940741], [2.747313, 3.215581, 44.132327], [2.687957, 0.335797, 25.865866], [2.756509, 0.346415, 33.972439], [2.747703, 0.527051, 42.122046], [-0.095638, 3.135681, 25.834935], [0.015659, 3.121433, 33.971172], [-0.041563, 3.231934, 42.125041], [2.802523, 0.39596, 21.846229], [2.681029, 0.34933, 29.786827], [2.764361, 0.364416, 37.909043], [2.746092, 0.55545, 46.084784], [5.419589, 3.135088, 29.780838], [5.505211, 3.113398, 37.910311], [5.460472, 3.266926, 46.079692]]}}, "run_times": ["r²SCAN relaxation of a strained layer in the DFT code, 4 runs (20 atoms): 31 to 80 s each on 16 vCPUs (AMD EPYC, Intel Xeon).", "r²SCAN bands and permittivity of a strained layer in the DFT code, 2 runs (20 atoms): 89 to 121 s each on 16 vCPUs (AMD EPYC, Intel Xeon).", "r²SCAN, HSE06, dielectric-dependent hybrid and spin–orbit levels of a strained layer in the DFT code, 2 runs (20 atoms): 78 to 239 s each on 16 vCPUs (AMD EPYC, Intel Xeon).", "r²SCAN relaxation of the superlattice (120 atoms): 1,246 s on 16 vCPUs (Intel Xeon)."]}